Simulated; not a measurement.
{"formula": "La4MgIn", "space_group": "C2/m", "property": "plasma frequency and Fermi velocity", "method": {"name": "r²SCAN", "program": "The DFT code and BoltzTraP2 26.3.1", "known_error": "In our tests on 28 metals, its plasma frequencies missed the measured ones by 13% in the median and were mostly too high, most of all in the magnets Fe and FeSn, at 1.7 and 2.6 times the measured."}, "notes": ["BoltzTraP2 interpolated the bands from 826 irreducible k-points. The sums over the Fermi surface are at 300 K, without spin–orbit coupling. The plasma frequency is Drude's, unscreened. All electrons are taken to have one mean free path λ, which isn't calculated. Correlations that make electrons heavier are left out.", "These are the figures of the magnetic order that is given, and can change much with that order.", "The remaining notes are on the crystal's structure and ground state.", "r²SCAN can give a metal moments that are too large, or that the real one lacks, and can choose the wrong order."], "caution": "The crystal's structure or ground state is in some doubt; see the notes after the results.", "values": {"plasma_frequency_eV": 3.02, "rms_fermi_velocity_1e5_m_per_s": 3.57, "resistivity_times_mean_free_path_1e-16_ohm_m2": 21.3, "lowest_plasma_frequency_eV": 2.46, "highest_plasma_frequency_eV": 3.72, "resistivity_times_mean_free_path_along_best_axis_1e-16_ohm_m2": 15.5, "resistivity_times_mean_free_path_along_worst_axis_1e-16_ohm_m2": 28.7, "spin_polarisation_of_current_percent": 0}, "structure": {"cell": {"a": 11.914, "b": 4.529, "c": 7.724, "beta": 108.92}, "sites": [["La", "4i", 0.3458, 0, 0.6702], ["La", "4i", 0.3485, 0, 0.1756], ["Mg", "2a", 0, 0, 0], ["In", "2c", 0, 0, 0.5]], "relaxed_in": "r²SCAN", "starting_structure": "a calculated one from the Alexandria database"}, "ground_state": {"method": "r²SCAN", "program": "dft", "energy_above_hull_meV_per_atom": 43, "magnetic_order": "ferrimagnetic", "kind_of_order_is_decided_in_this_method": false}, "notes_on_the_results": {"notes": ["The plasma frequency is 3.72 eV along c, 2.72 along b and 2.46 normal to the bc plane, with a root mean square of 3.02.", "The resistivity times λ is 15.5 × 10⁻¹⁶ Ω m² along c, 23.9 along b and 28.7 normal to the bc plane, with a harmonic mean of 21.3.", "The mean plasma frequency is 2.13 eV for the majority spin and 2.14 eV for the minority spin, which add in squares. In these sums the two spins have 0.43 and 0.47 states per eV and atom, with root-mean-square velocities of 3.63 and 3.51 × 10⁵ m/s. With one relaxation time, the current's spin polarisation is 0%.", "The remaining notes are on the crystal's structure and ground state.", "The magnetic order is undecided, since a rougher run with opposed spins, which are slight within the atomic spheres, ended near or below parallel spins and wasn't followed up."]}, "run_times": {"this_property": ["r²SCAN single point with band energies, 5 runs (6 atoms, 540 k-points, spin-polarised): from 41 s (bands at 109 k-points) to 72 s (bands at 826 k-points) on 16 vCPUs (AMD EPYC), summing to 4.8 min.", "BoltzTraP2, band interpolation and Boltzmann transport, 3 runs (6 atoms, 12 bands): from 4 s (305 irreducible k-points) to 7 s (826 irreducible k-points) on 4 vCPUs (AMD EPYC), summing to 16 s.", "Together these used 77 vCPU-minutes."]}}